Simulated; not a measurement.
{"formula": "Ta3ReRu", "space_group": "P4/mmm", "property": "orbital make-up of the electronic states", "method": {"name": "r²SCAN, with Löwdin's projections of the states", "program": "our DFT code", "known_error": "In our tests on 61 crystals, our DFT code and VASP agreed within 0.05 eV on a centre and 1 point on a share nine times in ten, but another choice of orbitals often changes a share by 10 to 60% of itself, and typically moves a centre by 0.1 eV, or by 0.3 for an early metal's d and 0.7 for a metal's p."}, "notes": ["Our DFT code projects the states on free atoms' orbitals, made orthogonal by Löwdin's method, and our own script averages over energy, so counts and shares are approximate.", "A shell's centre is the mean energy of the middle 80% of its filled states, over all its element's atoms, and its marks are the means around their 10% and 90% points. Its count includes its share of the bonds, so a formally empty shell has one too.", "Energies are from the Fermi level, and states are counted down to −12 eV, or −17 for Ta 5d. A shell may have gaps between its marks, so its centre is a mean and needn't be a level. Weight in a distant band can pull a mark far out, and the centre too.", "Densities of states are of both spins, and are converged to about 5%, except beside narrow peaks and in dips. Those at the Fermi level are averaged over about 0.1 eV, so beside a steep edge they take in its tail.", "The rest of the states lies in shells that aren't named, such as most elements' outer s, or in no orbital, as between the atoms. Most metals' empty p shells aren't projected on, so their neighbours' counts and shares take in part of that weight.", "These states are calculated without spin–orbit coupling, which would split Re 5d and Ta 5d.", "The remaining notes are on the crystal's structure and ground state.", "The magnetic orders were compared without spin–orbit coupling, which is strong on Ru, and can change which is lowest."], "caution": "The crystal's structure or ground state is in some doubt; see the notes after the results.", "values": {"filled_shells": {"Ta 5d": {"electrons_per_atom": 3.9, "centre_eV": -2.97, "lower_mark_eV": -5.3, "upper_mark_eV": -0.8}, "Re 5d": {"electrons_per_atom": 6.0, "centre_eV": -3.1, "lower_mark_eV": -5.2, "upper_mark_eV": -1.4}, "Ru 4d": {"electrons_per_atom": 7.3, "centre_eV": -3.66, "lower_mark_eV": -5.5, "upper_mark_eV": -1.7}}, "states_at_the_fermi_level_per_eV_per_atom": 0.57, "mean_states_per_eV_per_atom_in_ranges_from_the_fermi_level": {"−1.5 to 0 eV": 0.59, "−0.3 to 0 eV": 0.54, "0 to 0.3 eV": 0.73, "0 to 1.5 eV": 0.92}, "shares_at_the_fermi_level_percent": {"Ta 5d": 58, "Ru 4d": 23, "Re 5d": 8, "the rest": 12}, "states_at_the_fermi_level_per_eV_per_atom_of_its_element": {"Ta 5d": 0.54, "Re 5d": 0.22, "Ru 4d": 0.64}}, "structure": {"cell": {"a": 3.191, "c": 16.071}, "sites": [["Ta", "1a", 0, 0, 0], ["Ta", "1d", 0.5, 0.5, 0.5], ["Ta", "2g", 0, 0, 0.196], ["Ta", "2g", 0, 0, 0.3925], ["Re", "2h", 0.5, 0.5, 0.292], ["Ru", "2h", 0.5, 0.5, 0.0963]], "relaxed_in": "r²SCAN", "starting_structure": "a calculated one, made by putting other elements into a structure from the Materials Project or the Crystallography Open Database and relaxing it with the learned potential PET-OMat"}, "ground_state": {"method": "r²SCAN", "program": "our DFT code", "energy_above_hull_meV_per_atom": 56, "magnetic_order": "ferromagnetic", "kind_of_order_is_decided_in_this_method": false}, "notes_on_the_results": {"notes": ["Within 1.5 eV of the Fermi level the density of states, per eV and atom and averaged over about 0.1 eV, is highest (1.13) at +0.50 eV. Within 1.5 eV of the Fermi level it is lowest (0.36) at −0.55 eV.", "The remaining notes are on the crystal's structure and ground state.", "The magnetic order is undecided, since the lowest states are too close to rank with confidence. DFT often gives a metal weak moments that the real one lacks, so this one's may not be real."]}, "run_times": {"this_property": ["Our DFT code, r²SCAN single point with density of states (10 atoms, 363 k-points, 1,764-point k-mesh for the density of states, spin-polarised): 52 s on 16 vCPUs (Intel Xeon)."]}}